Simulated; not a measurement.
{"formula": "Hf4PdZn3", "space_group": "P4/mmm", "property": "optical response and colour of a metal", "method": {"name": "r²SCAN", "program": "dft", "known_error": "In our tests on 21 metals, its reflectance near 633 nm missed the measured one by 4 percentage points in the median, but by 19 to 28 in copper, TiN and AuAl₂, and in an earlier test by 38 in VN."}, "notes": ["The spectrum is that of independent particles, without local fields or spin–orbit coupling. The free electrons' damping isn't calculated, but taken as 0.1 eV. The transitions between bands are smeared by 0.1 eV, and their lifetimes, which would smooth peaks and dips, are left out.", "A reflectance is a flat surface's at normal incidence, and the colour is that of its mirror reflection in daylight. They and ε are means over polarisations. The film is free-standing and has that mean ε, and the sunlight is AM1.5G. The sphere is far smaller than the wavelength, and a value for a range is a mean over photon energy.", "These are the figures of the magnetic order that is given, and can change much with that order. The plasma energy and colour can be far off if the moments are false.", "The lowest plasmon is taken as the first energy at which ε₁ rises through zero with an ε₂ under 2, or under 5 if that zero is sharp. The strongest peak of energy loss can lie far higher. Over 8 eV ε₁ often grazes zero, so the plasmon can be many eV wide, and another zero could have counted. Its energy hasn't been tested against measurement."], "caution": "The crystal's structure or ground state is in some doubt; see the notes after the results.", "structure": {"cell": {"a": 3.299, "c": 13.059}, "sites": [["Hf", "2g", 0, 0, 0.1261], ["Hf", "2g", 0, 0, 0.3758], ["Pd", "1c", 0.5, 0.5, 0], ["Zn", "1d", 0.5, 0.5, 0.5], ["Zn", "2h", 0.5, 0.5, 0.252]], "relaxed_in": "r²SCAN", "starting_structure": "a calculated one from the Alexandria database"}, "values": {"unscreened_plasma_energy_of_free_electrons_eV": 3.0, "least_unscreened_plasma_energy_over_polarisations_eV": 2.16, "polarisation_of_plasmon_and_onset": "across c", "lowest_plasmon_eV": 15.71, "interband_onset_eV": null, "reflectance_percent": {"450 nm": 51, "550 nm": 56, "633 nm": 58, "650 nm": 58}, "permittivity_at_633_nm": {"ε1": -2.0, "ε2": 24}, "interband_ε2": {"0.5 eV": 41, "0.75 eV": 35, "1 eV": 45, "1.25 eV": 32, "1.5 eV": 27, "2 eV": 22, "3 eV": 13, "5 eV": 8.7}, "plasmonic_quality_−ε1/ε2_at_633_nm": 0.09, "colour_CIELAB": {"L*": 79, "a*": 0, "b*": 4, "C*": 4}, "sunlight_absorbed_by_an_opaque_piece_percent": 43, "daylight_through_a_10_nm_film_percent": 22, "width_of_hyperbolic_range_eV": 0.0, "absorption_of_a_small_sphere_in_water_um2_per_um3": {"400 to 700 nm": 16, "700 to 1350 nm": 4.4}, "mean_interband_ε2_from_800_to_2500_nm": 36}, "ground_state": {"method": "r²SCAN", "program": "dft", "energy_above_hull_meV_per_atom": 50, "magnetic_order": "ferromagnetic", "kind_of_order_is_decided_in_this_method": false}, "notes_on_the_results": {"notes": ["The free electrons' plasma energy is 3.00 eV (3.3 across c and 2.2 along c). The plasmon is given for light polarised across c, where the crystal conducts best. That polarisation's ε₁ first rises through zero at 0.67 eV, but with an ε₂ of 31 that is too damped to count as a plasmon. The lowest zero that is sharp, or has little loss, is the plasmon at 15.71 eV.", "Up to 8 eV, the mean ε₂ of the transitions between bands has a local peak of 45 at 1.0 eV. For light polarised across c, the ε₂ of the transitions between bands is already over 1 at 0.3 eV, the lowest energy that is looked at, so no onset is given. A clear window, in which it stays under 1 just above the plasmon, is looked for only where the plasmon lies under 5 eV.", "At 633 nm, depending on the polarisation, it reflects 56% across c and 61% along c, a contrast of 5 points.", "The absorption of a small sphere of it in water has no strong, clear peak between 0.5 and 5 eV, but rises to 57 μm² per μm³ by 5 eV. The sphere's plasmon needs ε₁ near −3.5 and a small ε₂.", "From 7.41 eV to 7.84 eV, ε₁ is negative for one polarisation and positive for another, and that is the widest of several such stretches. But to count as hyperbolic it has to be larger in size than ε₂ in both, and no such range is 0.05 eV wide. Within that stretch it comes nearest at 7.67 eV, where ε is 0.48 + 6.2i across c and −0.46 + 5.8i along c.", "The remaining notes are on the crystal's structure and ground state.", "The magnetic order is undecided, since the lowest states are too close to rank with confidence. DFT often gives a metal weak moments that the real one lacks, so this one's may not be real."]}, "run_times": {"this_property": ["r²SCAN single point with independent-particle optics (8 atoms, 676 k-points, 338-point k-mesh for the optics, 149 bands, k·p interpolation between the k-points, spin-polarised): 3.8 min on 4 vCPUs (AMD EPYC)."]}}